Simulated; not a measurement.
{"formula": "NaFeO2", "space_group": "Pna2_1", "property": "relaxed structure and ground state", "method": {"name": "revPBE+D3", "program": "dft", "in_general": "The crystal is relaxed with density functional theory in a plane-wave PAW code, using revPBE+D3, with spin. That is revPBE, a GGA functional, with the D3(BJ) correction for dispersion forces. DFT starts from a learned potential's guess (PET-MAD or PET-OMat) where that lies near the starting structure, and from the starting structure too where the guess goes far. A few collinear magnetic orders are tried wherever a moment survives, and the relaxation keeps the starting symmetry unless such an order lowers it. All this is at 0 K, for perfectly ordered crystals, without zero-point energy, spin–orbit coupling or a Hubbard U."}, "values": {"volume_Å3_per_atom": 13.59, "density_g_per_cm3": 3.38, "formation_energy_eV_per_atom": -1.49, "band_gap_eV": 1.64, "least_direct_gap_eV": 1.66, "magnetic_order": "antiferromagnetic", "net_spin_moment_μB_per_formula_unit": 0.0, "largest_atomic_spin_moment_μB": 3.26}, "structure": {"cell": {"a": 5.667, "b": 7.083, "c": 5.419}, "sites": [["Na", "4a", 0.0766, 0.1227, 0], ["Fe", "4a", 0.0681, 0.627, 0.0114], ["O", "4a", 0.0432, 0.5872, 0.35], ["O", "4a", 0.1147, 0.1621, 0.429]], "relaxed_in": "revPBE+D3", "starting_structure": "a measured one from the Crystallography Open Database", "before_relaxation": {"space_group": "Pna2_1", "cell": {"a": 5.672, "b": 7.136, "c": 5.377}, "sites": [["Na", "4a", 0.084, 0.151, 0], ["Fe", "4a", 0.062, 0.63, 0.011], ["O", "4a", 0.043, 0.584, 0.35], ["O", "4a", 0.12, 0.153, 0.438]]}}, "measured": ["Measured at an unlisted temperature: a = 5.672 Å, b = 7.136 Å and c = 5.377 Å (Bertaut et al., Journal de physique, 1964; COD 1008191). The relaxed volume is 0.1% smaller. In the measured cell, the relaxed fractional coordinates put every atom within 0.21 Å of its measured place."], "notes_on_the_results": {"notes": ["Relaxed NaFeO₂: space group Pna2_1, 16 atoms in the primitive cell, 13.59 Å³ per atom, 3.38 g/cm³", "Neighbours: Na has 4 O (1 at 2.31, 2 at 2.32 and 1 at 2.35 Å) [NaO₄ tetrahedron, angles 104 to 125°; 1 more O at 3.11 Å]. Fe has 4 O (2 at 1.86 and 2 at 1.87 Å) [FeO₄ tetrahedron]. O1 has 2 Fe at 1.86 Å (128° apart) and 2 Na at 2.31 and 2.32 Å. O2 has 2 Fe at 1.87 Å (126° apart) and 2 Na at 2.32 and 2.35 Å. The shortest Na–Fe distance is 3.29 Å, Fe–Fe 3.33 Å and Na–Na 3.33 Å.", "DFT ends in this structure both from the starting structure and from a learned potential's guess.", "Formation energy: −1.490 eV per atom, from bcc Na (space group Im-3m), ferromagnetic bcc Fe (space group Im-3m) and O₂ molecules.", "Magnetism: antiferromagnetic, with no net moment. Spins are opposed in all of the Fe–Fe pairs at 3.33 Å and in all at 3.34 Å. The spins form alternating (010) layers, 1.8 Å apart. The moments within atomic spheres, whose radii are about 0.4 of each atom's shortest bond and so grow with it, are Fe ±3.26 μB.", "This is the lowest state found from 14 collinear starts. On the structure relaxed from parallel spins, rougher runs with fewer k-points give the states these energies in meV per Fe, by the share of Fe–Fe pairs that are opposed: this order (all at 3.35 Å, all at 3.37 Å and all at 6.16 Å), −534; all at 3.35 Å, half at 3.37 Å and half at 6.16 Å, −418; half at 3.35 Å, all at 3.37 Å and none at 6.16 Å, −416; half at 3.35 Å, all at 3.37 Å and all at 6.16 Å, −415; parallel, 0. With each relaxed and with the full k-points, this state lies 590 meV per Fe below parallel spins. The list leaves out further states, from −293 up.", "Band gap (revPBE+D3): 1.64 eV, indirect, from the zone-boundary point k = (0, 0.5, 0.5) to the zone-boundary point k = (0.5, 0.5, 0.5). The least direct gap is 1.66 eV, at the zone-boundary point k = (0.5, 0.5, 0.5). Here k is in the reciprocal axes of the conventional cell."]}, "run_times": {"this_calculation": ["revPBE+D3 single point, 12 runs (16 atoms): from 6 s (72 k-points, light settings) to 30 s (192 k-points, spin-polarised) on 4 vCPUs (AMD EPYC), summing to 3.2 min.", "revPBE+D3 single point, 9 runs (spin-polarised): from 6 s (32 atoms, 32 k-points, light settings) to 21 s (16 atoms, 200 k-points) on 16 vCPUs, summing to 89 s.", "revPBE+D3 relaxation, 2 runs (16 atoms, spin-polarised): 11 s (96 k-points, 5 steps) and 15 s (48 k-points, 6 steps) on 16 vCPUs (AMD EPYC).", "revPBE+D3 relaxation (16 atoms, 48 k-points, spin-polarised, 5 steps): 16 s on 4 vCPUs (AMD EPYC).", "revPBE+D3 single point with band energies, 2 runs (16 atoms, 200 k-points, spin-polarised): 13 s (bands at 40 k-points) and 18 s (bands at 102 k-points) on 16 vCPUs (AMD EPYC).", "s-dftd3, D3 dispersion energies at several volumes (16 atoms): 1 s on 4 vCPUs (AMD EPYC).", "Together these used 53 vCPU-minutes."]}}